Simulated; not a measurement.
{"formula": "Ti2PdZn3", "space_group": "Cmmm", "property": "electric field gradients and quadrupole couplings", "method": {"name": "r²SCAN", "program": "our DFT code", "known_error": "In our tests on 74 crystals, none a known magnet or with a U, 83 quadrupole couplings lay typically 10% from the measured ones, but small ones can be far off, and in four salts with nearly degenerate d orbitals Fe's Mössbauer splittings were mostly 1.6 to 3 times too large."}, "notes": ["The gradients are for atoms at rest. Vzz is the tensor's principal value of largest size. A coupling is the size of eQVzz/h, for the isotope's tabulated quadrupole moment Q (Stone, IAEA, INDC(NDS)-0833, 2021). A site's number counts its element's sites in the structure's order.", "The gradient at Pd is what is left of large parts that cancel. In our repeats of gradients over 0.3 × 10²¹ V/m² that passed our other checks, our DFT code's and VASP's sizes differed by over a quarter at 3 of 36 sites of Pd and 12 of 55 of Pt.", "The gradients are those of the magnetic state, whose order, uneven filling of the orbitals or slight distortion can give a site a gradient or an asymmetry that the structure's symmetry forbids. Where it makes a site's atoms differ, the largest is given. An NQR line leaves out the hyperfine field of that order, which would split it.", "The remaining notes are on the crystal's structure and ground state.", "r²SCAN can give a metal moments that are too large, or that the real one lacks, and can choose the wrong order."], "caution": "Some of these results are doubtful; see the notes after them.", "structure": {"cell": {"a": 3.994, "b": 12.12, "c": 7.39}, "sites": [["Ti", "2a", 0, 0, 0], ["Ti", "2d", 0, 0, 0.5], ["Ti", "4i", 0, 0.336, 0], ["Pd", "4j", 0, 0.3414, 0.5], ["Zn", "4l", 0, 0.5, 0.255], ["Zn", "8n", 0, 0.1715, 0.263]], "relaxed_in": "r²SCAN", "starting_structure": "a calculated one from the Alexandria database"}, "values": {"sites": {"Ti1": {"Vzz_1e21_V_per_m2": 1.66, "asymmetry": 0.94, "isotope": "49Ti", "quadrupole_coupling_size_MHz": 9.93, "highest_NQR_line_MHz": 1.93}, "Ti2": {"Vzz_1e21_V_per_m2": 2.16, "asymmetry": 0.85, "isotope": "49Ti", "quadrupole_coupling_size_MHz": 12.9, "highest_NQR_line_MHz": 2.55}, "Ti3": {"Vzz_1e21_V_per_m2": 3.17, "asymmetry": 0.46, "isotope": "49Ti", "quadrupole_coupling_size_MHz": 18.9, "highest_NQR_line_MHz": 3.96}, "Pd": {"Vzz_1e21_V_per_m2": 2.76, "asymmetry": 0.63, "isotope": "105Pd", "quadrupole_coupling_size_MHz": 44.1, "highest_NQR_line_MHz": 12.4}, "Zn1": {"Vzz_1e21_V_per_m2": -3.03, "asymmetry": 0.43, "Vzz_axis": "along c", "isotope": "67Zn", "quadrupole_coupling_size_MHz": 8.93, "highest_NQR_line_MHz": 2.59}, "Zn2": {"Vzz_1e21_V_per_m2": -3.04, "asymmetry": 0.02, "Vzz_axis": "along c", "isotope": "67Zn", "quadrupole_coupling_size_MHz": 8.96, "highest_NQR_line_MHz": 2.69}}}, "ground_state": {"method": "r²SCAN", "program": "our DFT code", "energy_above_hull_meV_per_atom": 65, "magnetic_order": "ferromagnetic", "kind_of_order_is_decided_in_this_method": false}, "notes_on_the_results": {"notes": ["At Ti1, Ti2, Ti3 and Pd, a coarser mesh of k-points may change the gradient by up to a quarter, or by 0.04 × 10²¹ V/m² where it is small.", "Where the asymmetry is near 1, Vzz's sign and axis say little.", "The remaining notes are on the crystal's structure and ground state.", "Another structure of this formula, one from Alexandria in space group Fmmm, lies 11 meV per atom below the crystal.", "The magnetic order is undecided, since the lowest states are too close to rank with confidence."]}, "run_times": {"this_property": ["Our DFT code, r²SCAN single point with electric field gradients, 2 runs (12 atoms, spin-polarised): 45 s (540 k-points) and 1.9 min (1,120 k-points) on 16 vCPUs (Intel Xeon)."]}}